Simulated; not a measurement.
{"formula": "Ra3Bi2O6", "space_group": "I4/mmm", "property": "relaxed structure and formation energy", "method": {"name": "r²SCAN", "program": "dft", "known_error": "On oxides and halides in our tests, it missed measured formation enthalpies by 0.07 eV per atom and volumes by 1% on average."}, "notes": ["A learned potential took the relaxation's first steps, and DFT finished it. No distortion of lower symmetry was looked for, except any that an order of spins or orbitals brings, so the crystal may be unstable against one.", "The values with spin–orbit coupling rest on a further run, with no atom moved. All the others leave it out. In our tests on four compounds of Pb, formation energies lay 0.12 eV per atom below measured enthalpies on average without the coupling, and 0.03 below with it.", "The hull is built from a list of measured and predicted phases of these elements, in the same method. Most of those were relaxed by a learned potential and then loosely by DFT, which in a few left the potential's cell as it was.", "Without spin–orbit coupling, which lowers free atoms of Tl, Pb, Bi and Po, the cohesive energy is too high.", "A label such as Ra1 counts that element's sites, in the structure's order.", "The formation energy is relative to bcc Ra, rhombohedral Bi and O₂ molecules.", "Our list of phases has no other structure of this formula, so none was compared.", "Nearly all the compounds of Ra from which the hull is built are copies of like elements' compounds, so a missing competing phase is likelier than usual.", "Radium has no stable isotope, so this crystal is radioactive."], "structure": {"cell": {"a": 4.605, "c": 21.055}, "sites": [["Ra", "2a", 0, 0, 0], ["Ra", "4e", 0, 0, 0.1811], ["Bi", "4e", 0, 0, 0.4062], ["O", "4e", 0, 0, 0.307], ["O", "8g", 0, 0.5, 0.093]], "relaxed_in": "r²SCAN", "before_relaxation": {"source": "a guess, made by putting other elements into another crystal's structure, with its cell estimated from like compounds, by learned potentials and a fit to DFT's volumes", "space_group": "I4/mmm", "cell": {"a": 4.643, "c": 20.973}, "sites": [["Ra", "2a", 0, 0, 0], ["Ra", "4e", 0, 0, 0.1812], ["Bi", "4e", 0, 0, 0.4076], ["O", "4e", 0, 0, 0.3067], ["O", "8g", 0, 0.5, 0.093]]}}, "values": {"formation_energy_eV_per_atom": -2.107, "energy_above_hull_meV_per_atom": 0, "cohesive_energy_eV_per_atom": 4.47, "band_gap_eV": 0.93, "gap_is_direct": false, "least_direct_gap_eV": 1.47, "density_g_per_cm3": 8.87, "volume_Å3_per_atom": 20.29, "magnetic_order": "none", "formation_energy_with_spin_orbit_eV_per_atom": -2.032, "band_gap_with_spin_orbit_eV": 0.84, "least_direct_gap_with_spin_orbit_eV": 1.12, "dimensions_of_bonding": 3, "is_polar": false, "nearest_neighbours_Å": {"Bi–O": 2.09, "Ra–O": 2.65}, "neighbours": {"Ra1": "8 O at 3.02 Å [RaO₈ cube]", "Ra2": "9 O (1 at 2.65, 4 at 2.96 and 4 at 3.27 Å)", "Bi": "5 O (1 at 2.09 and 4 at 2.30 Å) [BiO₅ square pyramid]", "O1": "1 Bi at 2.09 Å and 5 Ra (1 at 2.65 and 4 at 3.27 Å)", "O2": "2 Bi at 2.30 Å (179° apart) and 4 Ra (2 at 2.96 and 2 at 3.02 Å)"}, "shortest_distances_of_other_pairs_Å": {"Ra–Bi": 3.74, "Ra–Ra": 3.81, "Bi–Bi": 3.95}, "lowest_mixture_of_other_formulas": [{"formula": "Ra2Bi2O5", "space_group": "P2_1/c", "share_of_atoms": 0.818, "formation_energy_eV_per_atom": -2.014, "structure_is_by_analogy": true}, {"formula": "RaO", "space_group": "Fm-3m", "share_of_atoms": 0.182, "formation_energy_eV_per_atom": -2.527, "structure_is_by_analogy": true}], "energy_above_that_mixture_meV_per_atom": 0}, "notes_on_the_results": {"notes": ["Through its 8 O, Ra1 shares faces with 2 Ra, edges with 4 Ra and 8 Bi, and corners with 8 Ra. Through its 9 O, Ra2 shares faces with 5 Ra and 4 Bi, edges with 4 Ra, and corners with 8 Ra and 1 Bi. Through its 5 O, Bi shares faces with 4 Ra, edges with 4 Ra, and corners with 1 Ra and 4 Bi (Bi–O–Bi 179°).", "The relaxed crystal is itself among the listed phases, one built by analogy with a form of Ba₃Bi₂O₆.", "No moments survive from a start with parallel spins.", "The band gap is indirect, from the zone-boundary point k = (0.5, 0.5, 0) to a point near k = (0.35, 0.35, 0). At their nearest, the two edges' k-points lie 0.29 Å⁻¹ apart. The least direct gap lies at a point near k = (0.44, 0.44, 0). Here k is in the reciprocal axes of the conventional cell.", "At its size, the gap in r²SCAN is typically 20 to 40% too narrow, by our tests, and can be under half the real one."]}, "run_times": {"relaxation_and_ground_state": ["The learned potential PET-MAD, first guess at the structure, which DFT may not use (11 atoms): 16 s on 4 vCPUs (Intel Xeon).", "r²SCAN single point, 3 runs (11 atoms): from 8 s (25 k-points) to 33 s (75 k-points, spin-polarised) on 4 vCPUs (Intel Xeon), summing to 71 s.", "r²SCAN relaxation (11 atoms, 75 k-points, 7 steps): 74 s on 4 vCPUs (Intel Xeon).", "r²SCAN single point with band energies, 2 runs (11 atoms, 75 k-points): 18 s (bands at 19 k-points) and 31 s (bands at 51 k-points) on 4 vCPUs (Intel Xeon).", "r²SCAN+SOC single point with band energies (11 atoms, 25 k-points, bands at 11 k-points): 82 s on 4 vCPUs (Intel Xeon).", "Together these used 19 vCPU-minutes."]}}